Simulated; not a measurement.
{"formula": "ZnS2O6F2", "space_group": "P-3", "property": "Bader charges", "method": {"name": "r²SCAN+rVV10, with Bader's analysis of the density", "program": "our DFT code", "known_error": "In our tests on over 100 crystals, our DFT code's and VASP's mean charges of an element differed by 0.01 e in the median, and by about 0.3 e at most, in perchlorates, where our DFT code's match a calculation with all the electrons."}, "notes": ["A Bader charge is not an oxidation state: in a salt it's usually smaller, and in an alloy it also counts how the atoms share the space.", "Our own script averages the atoms' charges, and gives any maximum of the density on a bond between two like atoms of a non-metal or metalloid to those atoms.", "The remaining notes are on the crystal's structure and ground state.", "The gap in r²SCAN+rVV10 is typically 20 to 30% too narrow, by our tests."], "values": {"mean_charges_e": {"Zn": 1.52, "S": 4.11, "O": -1.38, "F": -0.72}, "mean_basin_volumes_Å3": {"Zn": 8.4, "S": 3.6, "O": 15.1, "F": 14.7}}, "structure": {"cell": {"a": 4.936, "c": 6.68}, "sites": [["Zn", "1a", 0, 0, 0], ["S", "2d", "1/3", "2/3", 0.2323], ["O", "6g", 0.0656, 0.3668, 0.1819], ["F", "2d", "1/3", "2/3", 0.4653]], "relaxed_in": "r²SCAN+rVV10", "starting_structure": "a calculated one from the Alexandria database"}, "ground_state": {"method": "r²SCAN+rVV10", "program": "our DFT code", "energy_above_hull_meV_per_atom": 0, "magnetic_order": "none"}, "notes_on_the_results": {"notes": ["The basins leave out 4% of the cell, where the density is under 0.001 electrons per bohr³."]}, "run_times": {"this_property": ["Our DFT code, r²SCAN+rVV10 single point with Bader charges (11 atoms, 288 k-points): 21 s on 4 vCPUs (AMD EPYC)."]}}